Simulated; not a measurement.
{"formula": "Ba4Y2Cu6O13", "space_group": "Fmmm", "property": "Bader charges", "method": {"name": "r²SCAN+U (U = 3 eV on Cu), with Bader's analysis of the density", "program": "our DFT code", "known_error": "In our tests on over 100 crystals, our DFT code's and VASP's mean charges of an element differed by 0.01 e in the median, and by about 0.3 e at most, in perchlorates, where our DFT code's match a calculation with all the electrons."}, "notes": ["Sites are numbered by element in the order of the structure's list, and are given only where an element's atoms differ by 0.05 e or more.", "A Bader charge is not an oxidation state: in a salt it's usually smaller, and in an alloy it also counts how the atoms share the space.", "Our own script averages the atoms' charges, and gives any maximum of the density on a bond between two like atoms of a non-metal or metalloid to those atoms.", "The remaining notes are on the crystal's structure and ground state.", "In our tests on ten oxides and oxychlorides of divalent Cu, the gap in r²SCAN with a U missed measured ones by 0.4 eV on average, and was from 1.0 too narrow to 0.4 too wide.", "r²SCAN+U can choose the wrong magnetic order, or give one to a crystal that really has none."], "structure": {"cell": {"a": 7.668, "b": 7.815, "c": 23.596}, "sites": [["Ba", "16n", 0.2415, 0, 0.0963], ["Y", "8d", 0.25, 0, 0.25], ["Cu", "8h", 0, 0.24, 0], ["Cu", "16m", 0, 0.2484, 0.3192], ["O", "4a", 0, 0, 0], ["O", "8i", 0, 0, 0.1878], ["O", "8i", 0, 0, 0.3091], ["O", "16j", 0.25, 0.25, 0.1897], ["O", "16m", 0, 0.2253, 0.4238]], "relaxed_in": "r²SCAN+U (U = 3 eV on Cu)", "starting_structure": "a calculated one from the Alexandria database"}, "values": {"mean_charges_e": {"Ba": 1.55, "Y": 2.24, "Cu": 1.01, "O": -1.29}, "charges_of_unlike_sites_e": {"Cu1": 0.85, "Cu2": 1.1, "O1": -1.16, "O2": -1.31, "O3": -1.31, "O4": -1.31, "O5": -1.29}, "mean_basin_volumes_Å3": {"Ba": 23.0, "Y": 11.9, "Cu": 11.9, "O": 12.8}}, "ground_state": {"method": "r²SCAN+U", "program": "our DFT code", "energy_above_hull_meV_per_atom": 12, "magnetic_order": "antiferromagnetic"}, "run_times": {"this_property": ["Our DFT code, r²SCAN+U single point with Bader charges (25 atoms, 100 k-points, spin-polarised): 94 s on 16 vCPUs (AMD EPYC)."]}}